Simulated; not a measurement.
{"formula": "CdInAsS", "space_group": "R3m", "property": "spin–orbit splittings at the band edges", "method": {"name": "r²SCAN with spin–orbit coupling", "program": "dft", "known_error": "In our tests on 11 semiconductors with no atom heavier than tellurium, r²SCAN's split-off energies were typically 5% under the measured ones (in Carrier and Wei, arXiv:cond-mat/0403409), while its gaps are usually too narrow, and its spin splittings have had only one test against measurement (Sakano et al., arXiv:1205.3005)."}, "notes": ["The bands, and so the gap, were made self-consistent with spin–orbit coupling, with no atom moved."], "caution": "Some of these results are doubtful; see the notes after them.", "structure": {"cell": {"a": 4.231, "c": 20.632}, "sites": [["Cd", "3a", 0, 0, 0], ["In", "3a", 0, 0, 0.4982], ["As", "3a", 0, 0, 0.8734], ["S", "3a", 0, 0, 0.3755]], "relaxed_in": "r²SCAN+rVV10", "starting_structure": "a calculated one, made by putting other elements into a structure from the Materials Project or the Crystallography Open Database and relaxing it with the learned potential PET-OMat"}, "values": {"r²SCAN_gap_without_the_coupling_eV": 0.58, "r²SCAN_gap_with_the_coupling_eV": 0.47, "valence_top_at": "Γ", "conduction_bottom_at": "Γ", "valence_spin_splitting_meV": 0, "valence_spin_splitting_coefficient_α_eV_Å": "under 0.05", "conduction_spin_splitting_meV": 0, "conduction_spin_splitting_coefficient_α_eV_Å": 0.17}, "ground_state": {"method": "r²SCAN+rVV10", "program": "dft", "energy_above_hull_meV_per_atom": 20, "magnetic_order": "none"}, "notes_on_the_results": {"notes": ["r²SCAN's gap with the coupling, 0.47 eV, is well under HSE06's with spin–orbit coupling, 0.79, which can make the spin splittings many times too large.", "Without the coupling, neither edge is a threefold level that lies clear of the other bands, so no split-off energy is given.", "Spins at the valence edge: the band's two branches lie within 1 meV of each other. Near Γ they have no splitting that is linear in k, or one with a coefficient under 0.05 eV Å.", "Spins at the conduction edge: the band's two branches lie within 1 meV of each other. Near Γ they part by 2αk, with a linear coefficient α of 0.17 eV Å across [0 0 1] and next to nothing along it. The spins circle round the point at right angles to k, in Rashba's pattern. Their component along any one axis makes up at most 50% of their squared length, with each direction of k weighted by its splitting squared.", "The remaining notes are on the crystal's structure and ground state.", "At its size, the gap in r²SCAN+rVV10 is typically 20 to 40% too narrow, by our tests, and can be under half the real one."]}, "run_times": {"this_property": ["r²SCAN single point, 2 runs (4 atoms): 2 s (108 k-points) and 4 s (392 k-points) on 4 vCPUs (AMD EPYC).", "r²SCAN single point with band energies, 4 runs (4 atoms, 242 k-points): from 4 s (bands at 19 k-points) to 9 s (bands at 150 k-points) on 4 vCPUs (AMD EPYC), summing to 21 s.", "r²SCAN+SOC single point with band energies (4 atoms, 196 k-points, with a search for the band edges): 18 s on 16 vCPUs (AMD EPYC).", "Together these used 6.6 vCPU-minutes."]}}